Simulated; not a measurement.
{"step": "Si–H–Si → Si–Si + H on a nearby anion, in a cell of charge +1", "site": "a vacancy of O", "place": "2.1 Å into the amorphous SiO₂ from interface 1, the Si face, (0001), of 4H-SiC under nitrided SiO₂", "stack": "nitrided SiO₂ on the polar faces of 4H-SiC", "series": ["the reactions of one O vacancy (at O282, a vacancy of O) in a stack of nitrided SiO₂ on the polar faces of 4H-SiC, by the reagent", "the step Si–H–Si → Si–Si + H on a nearby anion, in a cell of charge +1, at the O vacancy of amorphous SiO₂ in a stack of nitrided SiO₂ on the polar faces of 4H-SiC, by its depth at interface 1, the Si face, (0001), of 4H-SiC under nitrided SiO₂"], "model": "The clean cell has 283 atoms and is 11.1 × 11.1 Å in the plane. It repeats 15 Å of 4H-SiC and 12 Å of amorphous SiO₂, with no vacuum. In the plane the 4H-SiC has r²SCAN's lattice constant (a = 3.078 Å). The film is one small, fully bonded network of about 2.3 g/cm³, which stands in for the glass. It has five N atoms near interface 1, but its band edges and permittivity are taken as the pure oxide's. Interface 1 has six Si–O and five Si–N bonds to the film, with one C adatom on three Si. Interface 2 has three C–Si and three C–O bonds to the film, with eight threefold N atoms in place of C. The cell is one of 48 networks that were annealed by switching bonds under a model of springs, with three H atoms on chosen sorts of site. The learned potential PET-MAD relaxed the lowest, and r²SCAN chose among eight for a low energy, a clean gap, a small field in the channel and a usual density. The cell was aged until 47 anneals and pushes with PET-MAD proposed nothing that r²SCAN put 0.01 eV lower. r²SCAN then relaxed its atoms and its period. A real interface has many local structures, and this is only one.", "method": "Plane-wave PAW DFT in our DFT code, with waves that fade out about a cutoff of 510 eV and end at 561, the one k-point (¼, ¼, ¼) and 0.01 eV of Gaussian smearing. A model of springs sketched routes for this step, with its possible partners and the sides from which they meet. PET-MAD and another learned potential followed those, and proposed 8 routes. The meta-GGA r²SCAN took a single point at each one's top, and relaxed the ends of the lowest 5, with all atoms free in a fixed lattice. It ran a climbing-image nudged elastic band of five inner images on 2 of them, and the one with about the lowest top is given, with a preference for the named bonds and for low ends. The screened hybrid HSE06 then relaxed that route's ends and band again. The values in the double range-separated hybrid HISS are single points on HSE06's structures. A charge's periodic images are removed by this study's own solution of Komsa and Pasquarello's model for layered dielectrics. A band edge is the bulk's in the same functional, lined up by the potential in its layer. Every functional's start, top and end were solved with a search for lower electronic states. This is one step at one site of one model, and another mechanism can be lower. The energies have no vibrations, tunnelling or temperature.", "known_errors": "Against 10 measured activation energies of H₂'s reaction with dangling bonds and of the H's loss, with zero-point terms, HSE06 was 0.35 eV off on average (16% of their size). That missed our marks, but beat predicting no change between like cases. The others' mean misses were: HISS 0.36 eV (17%), r²SCAN 0.39 eV (18%). At the Si and Ge of a channel, its barriers counted from H₂ in the gas were on average 0.33 eV too low (21%), and its energies to free an H atom 0.48 eV too high (18%). Some of the measured barriers count from H₂ dissolved in the oxide, which could move that first error by 0.1 eV (6%) either way. Those are all in Si, SiGe, SiC or SiO₂, and no other material's, passivant's or step's energy was checked. In 162 cases drawn at random, a wider search from another seed found a top over 0.1 eV lower in r²SCAN for 11, by up to 1.05 eV (65% of its barrier). In 124 cases, VASP's r²SCAN barrier on the same structures differed by 0.01 eV on average (0.9%).", "conventions": "The reaction energy is the end's less the start's. Each is this route's own local minimum, with the reactants or the products side by side, and their lowest form can lie well under it. Atoms keep their numbers in the clean stack, but for added ones and the site's own H, which follow those, and z runs across the layers. Each near atom is given in one periodic image, so a bond may cross the cell's edge. An IAO charge is an atom's charge in our DFT code's intrinsic atomic orbitals. This thin cell's gap is wider than the bulk's, so it can hold a carrier on atoms that it would leave in a thick layer.", "bonds_in_HSE06": {"broken": ["Si210–H284", "Si211–H284"], "formed": ["N186–H284", "Si210–Si211"]}, "barrier_eV": {"HSE06": 2.63, "HISS": 2.89, "r²SCAN": 2.62}, "reverse_barrier_eV": {"HSE06": 1.26, "HISS": 1.38, "r²SCAN": 1.11}, "reaction_energy_eV": {"HSE06": 1.37, "HISS": 1.51, "r²SCAN": 1.51}, "agreement_of_the_functionals": {"spread_of_the_barrier": "0.27 eV, or 10% of HSE06's barrier", "all_give_the_reaction_energy_one_sign": true}, "paths": {"HSE06": {"distance_along_it_angstrom": [0.0, 0.36, 0.77, 1.16, 1.59, 2.18, 2.73], "uncorrected_energy_eV": [0.0, 0.11, 0.6, 1.65, 2.64, 1.61, 1.38], "lengths_angstrom": {"N186–H284": [2.63, 2.5, 2.21, 1.83, 1.39, 1.04, 1.05], "Si210–Si211": [3.01, 3.02, 3.01, 2.92, 2.79, 2.58, 2.46], "Si210–H284": [1.79, 1.77, 1.7, 1.64, 1.65, 1.99, 2.18], "Si211–H284": [1.65, 1.63, 1.62, 1.65, 1.81, 2.09, 2.19]}}, "r²SCAN": {"distance_along_it_angstrom": [0.0, 0.48, 1.07, 1.58, 2.03, 2.43, 2.79], "uncorrected_energy_eV": [0.0, 0.21, 1.4, 2.62, 1.91, 1.57, 1.52], "lengths_angstrom": {"N186–H284": [2.62, 2.41, 1.91, 1.38, 1.05, 1.05, 1.05], "Si210–Si211": [3.02, 3.03, 2.95, 2.8, 2.66, 2.52, 2.47], "Si210–H284": [1.78, 1.74, 1.65, 1.65, 1.89, 2.13, 2.19], "Si211–H284": [1.66, 1.63, 1.65, 1.82, 2.04, 2.16, 2.2]}}}, "hydrogen's_vibrations_in_r²SCAN": {"moving_atoms_with_all_others_held": ["H284"], "harmonic_modes_per_cm": {"start": [860, 1101, 1438], "top": ["1307i", 1235, 1663], "end": [1175, 1404, 2748]}, "zero_point_energy_to_add_eV": {"barrier": {"H": -0.031, "D": -0.022}, "reverse_barrier": {"H": -0.151, "D": -0.107}, "reaction_energy": {"H": 0.12, "D": 0.085}}}, "rates": {"about": "Estimates as (kT/h) exp(−barrier/kT), with any zero-point term above, and with no entropy or tunnelling. They are for atoms that already lie as at that end, so the supply of a reactant isn't in them. A barrier under 0.15 eV has none, nor has a path with no top between its ends, or an end that is held or that lies over a dip. The isotope ratio is from the harmonic partition functions of the modes above. An error of 0.1 eV is a factor of 18 at 125 °C, and of 6 at 400 °C.", "forward at 125 °C": {"log10_per_second": {"HSE06": -20.0, "HISS": -23.3, "r²SCAN": -19.9}, "spread_in_decades": 3.4, "rate_over_that_with_D_for_every_moving_H": 1.4}, "forward at 400 °C": {"log10_per_second": {"HSE06": -6.3, "HISS": -8.3, "r²SCAN": -6.2}, "spread_in_decades": 2.1, "rate_over_that_with_D_for_every_moving_H": 1.4}, "reverse at 125 °C": {"log10_per_second": {"HSE06": -1.1, "HISS": -2.6, "r²SCAN": 0.8}, "spread_in_decades": 3.4, "rate_over_that_with_D_for_every_moving_H": 3.7}, "reverse at 400 °C": {"log10_per_second": {"HSE06": 4.8, "HISS": 3.9, "r²SCAN": 6.0}, "spread_in_decades": 2.1, "rate_over_that_with_D_for_every_moving_H": 2.2}}, "electrons_in_HSE06": {"gap of 4H-SiC, eV": 3.13, "start": {"iao_charges": {"H284": -0.21, "Si211": 1.58, "Si210": 1.65, "N186": -1.11}, "localised orbitals over the valence edge of 4H-SiC": [{"eV": 2.76, "spin": "both", "filling": 0.0, "largest_shares": {"H284": 0.23, "Si211": 0.2, "Si210": 0.16, "N189": 0.06}}]}, "top": {"iao_charges": {"H284": 0.14, "Si211": 1.33, "Si210": 1.48, "N186": -1.03}, "localised orbitals over the valence edge of 4H-SiC": [{"eV": 3.13, "spin": "both", "filling": 0.0, "largest_shares": {"Si210": 0.28, "H284": 0.1, "Si211": 0.1, "O226": 0.06}}]}, "end": {"iao_charges": {"H284": 0.29, "Si211": 1.29, "Si210": 1.28, "N186": -0.93}}}, "ends_in_HSE06": {"start": [{"atom": "H284", "bonds_angstrom": {"Si211": 1.654, "Si210": 1.792}, "bond_angles_degrees": [121.4]}, {"atom": "Si211", "bonds_angstrom": {"O278": 1.61, "O234": 1.62, "H284": 1.654, "N189": 1.711}, "bond_angles_degrees": [96.1, 100.9, 105.7, 106.2, 110.3, 131.5]}, {"atom": "Si210", "bonds_angstrom": {"O226": 1.563, "O232": 1.586, "N186": 1.668, "H284": 1.792}, "bond_angles_degrees": [98.8, 102.5, 106.8, 113.4, 113.8, 118.8]}, {"atom": "N186", "bonds_angstrom": {"Si210": 1.668, "Si205": 1.747, "Si179": 1.76}, "bond_angles_degrees": [112.3, 114.5, 127.7]}], "end": [{"atom": "H284", "bonds_angstrom": {"N186": 1.053}}, {"atom": "Si211", "bonds_angstrom": {"O234": 1.633, "O278": 1.659, "N189": 1.789, "Si210": 2.456}, "bond_angles_degrees": [80.7, 97.5, 98.9, 109.5, 124.8, 125.0]}, {"atom": "Si210", "bonds_angstrom": {"O226": 1.597, "O232": 1.617, "N186": 1.825, "Si211": 2.456}, "bond_angles_degrees": [80.1, 102.3, 106.3, 107.4, 110.3, 140.0]}, {"atom": "N186", "bonds_angstrom": {"H284": 1.053, "Si179": 1.815, "Si210": 1.825, "Si205": 1.833}, "bond_angles_degrees": [83.9, 85.7, 95.0, 111.2, 114.5, 133.8]}]}, "near_atoms_in_HSE06_angstrom": {"start": {"H284": [-0.08, -1.11, 0.82], "N186": [-0.95, 1.13, -0.23], "Si210": [-1.6, -0.21, 0.52], "Si211": [1.3, -0.34, 1.32], "O278": [0.57, 0.99, 1.84], "N189": [2.23, 0.14, -0.03], "Si205": [0.01, 2.15, 0.82], "Si179": [-0.8, 0.92, -1.97], "C153": [0.49, -0.41, -2.45], "O232": [-2.44, -1.24, -0.35], "Si171": [2.18, 0.07, -1.83], "O226": [-2.23, 0.08, 1.92], "Si178": [0.23, -2.28, -2.02], "N185": [1.36, 2.77, -0.07], "Si195": [2.76, 1.79, 0.38], "O234": [1.72, -1.03, 2.72], "C163": [-2.48, 0.39, -2.58], "H182": [1.32, -3.37, 0.4], "C181": [1.33, -3.33, -0.69], "C165": [-0.37, 2.65, -2.5], "Si176": [-2.81, -1.34, -1.99], "O273": [-0.68, 3.05, 1.95], "Si172": [1.33, 3.09, -1.83], "H183": [-3.76, 1.58, -0.44], "O238": [3.13, 1.71, 1.93], "Si218": [1.26, -0.3, 4.17], "Si193": [-3.62, -0.34, 2.68]}, "top, those over 0.1 Å from the start": {"H284": [0.0, 0.0, 0.0], "N186": [-0.86, 1.06, -0.22], "Si210": [-1.49, -0.35, 0.59]}, "end, those over 0.1 Å from the start": {"H284": [0.29, 0.69, -0.37], "N186": [-0.7, 1.02, -0.25], "Si210": [-1.26, -0.47, 0.64], "Si211": [1.1, -0.42, 1.33], "O278": [0.63, 1.07, 1.88], "N189": [2.11, 0.14, -0.03], "Si205": [0.05, 2.24, 0.9], "O232": [-2.24, -1.29, -0.35], "O226": [-2.18, 0.14, 1.79], "Si193": [-3.54, -0.28, 2.58]}}, "other_routes_in_r²SCAN": ["Its top lies 0.00 eV over the given one's, and in it H183–Si210 also breaks and Si210–H284 doesn't change as named."], "run_times": ["r²SCAN relaxation in our DFT code (283 atoms): 42 s on 16 vCPUs (AMD EPYC).", "r²SCAN single point with a search for lower states in our DFT code, 4 runs (283 atoms): 96 to 582 s each on 16 vCPUs (AMD EPYC, Intel Xeon).", "sketches of the reaction's routes from a model of springs: 5 s on 2 vCPUs (AMD EPYC).", "searches for saddles and their ends with a learned potential, and not DFT (283 atoms): 22 s on one shared H100.", "r²SCAN single point in our DFT code, 8 runs (283 atoms): 30 to 116 s each on 16 vCPUs (AMD EPYC, AMD EPYC 9755, Intel Xeon).", "r²SCAN relaxation of a reaction's end in our DFT code, 9 runs (283 atoms): 57 to 202 s each on 16 vCPUs (AMD EPYC, Intel Xeon).", "search of the reaction's routes with the learned potential PET-MAD (283 atoms): 1,254 s on 16 vCPUs (Intel Xeon).", "r²SCAN relaxation of a reaction's end in our DFT code (283 atoms): 9 s on one H100.", "r²SCAN elastic band in our DFT code, 2 runs (283 atoms): 706 to 870 s each on 16 vCPUs (AMD EPYC, Intel Xeon).", "HSE06 relaxation in our DFT code (283 atoms): 272 s on 16 vCPUs (AMD EPYC).", "HSE06 single point with a search for lower states in our DFT code (283 atoms): 34 s on one H100.", "HSE06 relaxation of a reaction's end in our DFT code, 2 runs (283 atoms): 184 to 547 s each on 16 vCPUs (AMD EPYC, Intel Xeon).", "HSE06 elastic band in our DFT code (283 atoms): 3,603 s on 32 vCPUs (Intel Xeon).", "HSE06 single point with a search for lower states in our DFT code, 3 runs (283 atoms): 481 to 709 s each on 32 vCPUs (AMD EPYC).", "HISS single point with a search for lower states in our DFT code, 3 runs (283 atoms): 569 to 1,099 s each on 32 vCPUs (AMD EPYC, Intel Xeon).", "HISS single point with a search for lower states in our DFT code (283 atoms): 56 s on one H200.", "r²SCAN displacements of hydrogen in our DFT code, 3 runs (283 atoms): 134 to 390 s each on 16 vCPUs (AMD EPYC, Intel Xeon)."]}